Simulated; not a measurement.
{"formula": "BaPd4In2", "space_group": "I4/mcm", "property": "orbital make-up of the electronic states", "method": {"name": "r²SCAN, with Löwdin's projections of the states", "program": "our DFT code", "known_error": "In our tests on 61 crystals, our DFT code and VASP agreed within 0.05 eV on a centre and 1 point on a share nine times in ten, but another choice of orbitals often changes a share by 10 to 60% of itself, and typically moves a centre by 0.1 eV, or by 0.3 for an early metal's d and 0.7 for a metal's p."}, "notes": ["Our DFT code projects the states on free atoms' orbitals, made orthogonal by Löwdin's method, and our own script averages over energy, so counts and shares are approximate.", "A shell's centre is the mean energy of the middle 80% of its filled states, over all its element's atoms, and its marks are the means around their 10% and 90% points. Its count includes its share of the bonds, so a formally empty shell has one too.", "Energies are from the Fermi level, and states are counted down to −12 eV, or −17 for Ba 5p, In 5s and In 5p. A shell may have gaps between its marks, so its centre is a mean and needn't be a level. Weight in a distant band can pull a mark far out, and the centre too.", "Densities of states are of both spins, and are converged to about 5%, except beside narrow peaks and in dips. Those at the Fermi level are averaged over about 0.1 eV, so beside a steep edge they take in its tail.", "The rest of the states lies in shells that aren't named, such as most elements' outer s, or in no orbital, as between the atoms. Most metals' empty p shells aren't projected on, so their neighbours' counts and shares take in part of that weight.", "The empty d shell of Ba is projected on for the shares, and not for the counts.", "The d shell of Ba is wide enough to take in part of the neighbours' states, so its weight at the Fermi level can be too high.", "These states are calculated without spin–orbit coupling, which would split Ba 5p and In 5p."], "values": {"filled_shells": {"Ba 5p": {"electrons_per_atom": 5.9, "centre_eV": -13.72, "lower_mark_eV": -13.9, "upper_mark_eV": -12.9}, "Pd 4d": {"electrons_per_atom": 9.4, "centre_eV": -2.83, "lower_mark_eV": -4.1, "upper_mark_eV": -1.4}, "In 5s": {"electrons_per_atom": 1.3, "centre_eV": -5.91, "lower_mark_eV": -7.5, "upper_mark_eV": -1.6}, "In 5p": {"electrons_per_atom": 2.1, "centre_eV": -2.9, "lower_mark_eV": -5.4, "upper_mark_eV": -0.4}}, "states_at_the_fermi_level_per_eV_per_atom": 0.5, "mean_states_per_eV_per_atom_in_ranges_from_the_fermi_level": {"−1.5 to 0 eV": 0.61, "−0.3 to 0 eV": 0.45, "0 to 0.3 eV": 0.5, "0 to 1.5 eV": 0.46}, "shares_at_the_fermi_level_percent": {"In 5p": 35, "Pd 4d": 31, "Ba 5d": 14, "In 5s": 7, "the rest": 14}, "states_at_the_fermi_level_per_eV_per_atom_of_its_element": {"Ba 5d": 0.47, "Pd 4d": 0.27, "In 5s": 0.13, "In 5p": 0.61}}, "structure": {"cell": {"a": 8.302, "c": 8.506}, "sites": [["Ba", "4a", 0, 0, 0.25], ["Pd", "16l", 0.1447, 0.6447, 0.1634], ["In", "8h", 0.3497, 0.8497, 0]], "relaxed_in": "r²SCAN", "starting_structure": "a calculated one from the Alexandria database"}, "ground_state": {"method": "r²SCAN", "program": "our DFT code", "energy_above_hull_meV_per_atom": 13, "magnetic_order": "none"}, "notes_on_the_results": {"notes": ["Within 1.5 eV of the Fermi level the density of states, per eV and atom and averaged over about 0.1 eV, is highest (1.44) at −1.35 eV. Within 1.5 eV of the Fermi level it is lowest (0.33) at −0.65 eV."]}, "run_times": {"this_property": ["Our DFT code, r²SCAN single point with density of states, 2 runs (14 atoms, 6×6×6 k-mesh, 11×11×11 k-mesh for the density of states): 34 to 35 s each on 16 vCPUs (AMD EPYC).", "Of these, the runs added for the analysis of the shells (methods run: r²SCAN) used 9.3 vCPU-minutes.", "Of these, the runs added for the analysis of the Fermi level (methods run: r²SCAN) used 9.1 vCPU-minutes.", "A calculation may also rest on runs that weren't added for it."]}}